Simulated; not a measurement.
{"formula": "C3H2N2O3", "space_group": "P2_1/c", "property": "electric field gradients and quadrupole couplings", "method": {"name": "r²SCAN+rVV10", "program": "dft", "known_error": "In our tests on 74 crystals, 83 quadrupole couplings of various elements lay typically 10% from the measured ones, and within 25% four times in five, though small ones can be far off."}, "notes": ["The gradients are for atoms at rest. Vzz is the tensor's principal value of largest size. A coupling is the size of eQVzz/h, for the isotope's tabulated quadrupole moment Q (Stone, IAEA, INDC(NDS)-0833, 2021). A site's number counts its element's sites in the structure's order.", "Our tests had no ²H, and no ¹⁴N in a molecule. Where water or a CH₃, NH₃ or NH₄ group turns, a measured coupling is an average, and can be far smaller.", "The remaining notes are on the crystal's structure and ground state.", "In a crystal of molecules, the gap in r²SCAN+rVV10 was typically 35 to 45% narrower than by G₀W₀ in our tests."], "structure": {"cell": {"a": 4.843, "b": 8.138, "c": 11.535, "beta": 112.84}, "sites": [["C", "4e", 0.028, 0.225, 0.2163], ["C", "4e", 0.1762, 0.2091, 0.3606], ["C", "4e", 0.4672, 0.1349, 0.7901], ["H", "4e", 0.1873, 0.1464, 0.595], ["H", "4e", 0.4117, 0.6884, 0.5149], ["O", "4e", 0.0762, 0.1344, 0.4267], ["O", "4e", 0.2082, 0.6637, 0.3513], ["O", "4e", 0.3242, 0.553, 0.7087], ["N", "4e", 0.2177, 0.1797, 0.6851], ["N", "4e", 0.4347, 0.2043, 0.8944]], "relaxed_in": "r²SCAN+rVV10", "starting_structure": "a calculated one from the Materials Cloud three-dimensional crystals database, as copied in the data set Massive Atomic Diversity"}, "values": {"sites": {"C1": {"Vzz_1e21_V_per_m2": 3.58, "asymmetry": 0.44}, "C2": {"Vzz_1e21_V_per_m2": 3.62, "asymmetry": 0.46}, "C3": {"Vzz_1e21_V_per_m2": 2.67, "asymmetry": 0.67}, "H1": {"Vzz_1e21_V_per_m2": 2.85, "asymmetry": 0.18, "isotope": "2H", "quadrupole_coupling_size_MHz": 0.197, "highest_NQR_line_MHz": 0.156}, "H2": {"Vzz_1e21_V_per_m2": 2.73, "asymmetry": 0.17, "isotope": "2H", "quadrupole_coupling_size_MHz": 0.189, "highest_NQR_line_MHz": 0.15}, "O1": {"Vzz_1e21_V_per_m2": -14.7, "asymmetry": 0.09, "isotope": "17O", "quadrupole_coupling_size_MHz": 9.13, "highest_NQR_line_MHz": 2.73}, "O2": {"Vzz_1e21_V_per_m2": -14.2, "asymmetry": 0.17, "isotope": "17O", "quadrupole_coupling_size_MHz": 8.77, "highest_NQR_line_MHz": 2.62}, "O3": {"Vzz_1e21_V_per_m2": -14.6, "asymmetry": 0.15, "isotope": "17O", "quadrupole_coupling_size_MHz": 9.02, "highest_NQR_line_MHz": 2.69}, "N1": {"Vzz_1e21_V_per_m2": -6.1, "asymmetry": 0.33, "Vzz_axis": "at 90° to the line to its nearest atom, an H", "isotope": "14N", "quadrupole_coupling_size_MHz": 3.02, "highest_NQR_line_MHz": 2.51}, "N2": {"Vzz_1e21_V_per_m2": -6.05, "asymmetry": 0.33, "Vzz_axis": "at 90° to the line to its nearest atom, an H", "isotope": "14N", "quadrupole_coupling_size_MHz": 2.99, "highest_NQR_line_MHz": 2.49}}}, "ground_state": {"method": "r²SCAN+rVV10", "program": "dft", "energy_above_hull_meV_per_atom": 99, "magnetic_order": "none"}, "notes_on_the_results": {"notes": ["By Löwdin's projections, N1's p orbital along the axis of Vzz holds 1.54 electrons, and the two across it 1.25 each on average; N2's p orbital along the axis of Vzz holds 1.55 electrons, and the two across it 1.25 each on average. These counts move charge from anions to cations, so they compare only between sites with like neighbours, and to about 0.03 electron. In our tests such counts followed large changes of a gradient, but not always those of about 10%."]}, "run_times": {"this_property": ["r²SCAN+rVV10 single point with electric field gradients (40 atoms, 96 k-points): 13 s on 16 vCPUs (AMD EPYC).", "r²SCAN+rVV10 single point (40 atoms, 96 k-points): 26 s on 16 vCPUs (Intel Xeon).", "Together these used 10 vCPU-minutes."]}}